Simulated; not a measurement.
{"formula": "Ti3Nb2C4", "space_group": "C2/m", "property": "relaxed structure and formation energy", "method": {"name": "r²SCAN", "program": "dft", "known_error": "On alloys and other crystals with few anions or none in our tests, it missed measured formation enthalpies by 0.05 eV per atom and volumes by 1.5% on average. Its competing phases and elements may have used any of our builds. Put on one zero, their energies agreed within 0.13 meV per atom in nine of ten, but about one magnetic run in fifty ended in another state."}, "notes": ["A learned potential took the relaxation's first steps, and DFT finished it. No distortion of lower symmetry was looked for, except any that an order of spins or orbitals brings, so the crystal may be unstable against one.", "The hull is built from a list of measured and predicted phases of these elements, in the same method. Most of those were relaxed by a learned potential and then loosely by DFT, which in a few left the potential's cell as it was.", "In our tests the cohesive energies of 22 transition metals missed by 0.4 eV per atom on average, and a compound carries its elements' errors in proportion.", "The states at the Fermi level are averaged over about 0.1 eV.", "A label such as Ti1 counts that element's sites, in the structure's order.", "The formation energy is relative to ω-Ti (lower in r²SCAN than its usual form), bcc Nb and graphite.", "Our list of phases has no other structure of this formula, so none was compared."], "structure": {"cell": {"a": 10.224, "b": 3.111, "c": 7.549, "beta": 119.14}, "sites": [["Ti", "2a", 0, 0, 0], ["Ti", "4i", 0.2068, 0, 0.8134], ["Nb", "4i", 0.3963, 0, 0.6116], ["C", "4i", 0.2, 0, 0.2977], ["C", "4i", 0.398, 0, 0.1004]], "relaxed_in": "r²SCAN", "before_relaxation": {"source": "a calculated one from the Alexandria database", "space_group": "C2/m", "cell": {"a": 10.244, "b": 3.124, "c": 7.575, "beta": 119.1}, "sites": [["Ti", "2a", 0, 0, 0], ["Ti", "4i", 0.2065, 0, 0.8134], ["Nb", "4i", 0.3964, 0, 0.6113], ["C", "4i", 0.2004, 0, 0.297], ["C", "4i", 0.3978, 0, 0.0998]]}}, "values": {"formation_energy_eV_per_atom": -0.86, "energy_above_hull_meV_per_atom": 4, "cohesive_energy_eV_per_atom": 7.24, "band_gap_eV": 0.0, "states_at_fermi_level_per_eV_per_atom": 0.31, "unenhanced_sommerfeld_coefficient_mJ_per_K2_per_mol_of_atoms": 0.73, "density_g_per_cm3": 5.98, "volume_Å3_per_atom": 11.65, "magnetic_order": "none", "dimensions_of_bonding": 3, "is_polar": false, "nearest_neighbours_Å": {"Ti–C": 2.1, "Nb–C": 2.12}, "neighbours": {"Ti1": "6 C (2 at 2.18 and 4 at 2.20 Å), 4 Nb at 3.02 Å and 8 Ti (4 at 3.05, 2 at 3.06 and 2 at 3.11 Å) [TiC₆ octahedron]", "Ti2": "5 C (1 at 2.10, 2 at 2.16 and 2 at 2.19 Å), 7 Ti at 2.95 to 3.11 Å and 5 Nb (1 at 2.99, 2 at 3.18 and 2 at 3.24 Å)", "Nb": "4 C (2 at 2.12, 1 at 2.17 and 1 at 2.24 Å), 7 Ti at 2.99 to 3.24 Å and 5 Nb (2 at 3.05, 2 at 3.11 and 1 at 3.29 Å)", "C1": "3 Nb (2 at 2.12 and 1 at 2.24 Å) and 3 Ti (1 at 2.18 and 2 at 2.19 Å)", "C2": "5 Ti (1 at 2.10, 2 at 2.16 and 2 at 2.20 Å) and 1 Nb at 2.17 Å"}, "lowest_mixture_of_other_formulas": [{"formula": "Ti6C5", "space_group": "C2/m", "share_of_atoms": 0.611, "formation_energy_eV_per_atom": -0.984, "structure_is_from": "Alexandria"}, {"formula": "Nb6C5", "space_group": "C2/m", "share_of_atoms": 0.306, "formation_energy_eV_per_atom": -0.699, "structure_is_from": "the Materials Project"}, {"formula": "Nb2C", "space_group": "Pnma", "share_of_atoms": 0.083, "formation_energy_eV_per_atom": -0.591, "structure_is_from": "the Materials Project"}], "energy_above_that_mixture_meV_per_atom": 4}, "notes_on_the_results": {"notes": ["Through its 6 C, Ti1 shares edges with 8 Ti and 4 Nb, and corners with 4 Ti (Ti–C–Ti 178°) and 2 Nb. Through its 5 C, Ti2 shares edges with 7 Ti and 1 Nb, and corners with 2 Ti (Ti–C–Ti 178°) and 7 Nb. Through its 4 C, Nb shares edges with 3 Ti and 2 Nb, and corners with 8 Ti and 2 Nb (Nb–C–Nb 94°).", "The relaxed crystal is itself among the listed phases, one from Alexandria.", "No lower state came from starting with parallel or opposed spins."]}, "run_times": {"relaxation_and_ground_state": ["The learned potential PET-MAD, first guess at the structure, which DFT may not use (9 atoms): 10 s on 4 vCPUs (Intel Xeon).", "r²SCAN single point, 7 runs (9 atoms): from 9 s (400 k-points, light settings) to 19 s (300 k-points, spin-polarised, light settings) on 4 vCPUs (AMD EPYC), summing to 85 s.", "r²SCAN single point, 5 runs: from 7 s (9 atoms, 882 k-points) to 18 s (18 atoms, 200 k-points, spin-polarised, light settings) on 16 vCPUs (AMD EPYC), summing to 61 s.", "r²SCAN relaxation (9 atoms, 400 k-points, 5 steps): 9 s on 16 vCPUs (AMD EPYC).", "r²SCAN single point with band energies (9 atoms, 432 k-points, bands at 571 k-points): 11 s on 16 vCPUs (AMD EPYC).", "Together these used 28 vCPU-minutes."]}}